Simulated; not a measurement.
{"formula": "SrCaNi2P2", "space_group": "P-3m1", "property": "electric field gradients and quadrupole couplings", "method": {"name": "r²SCAN", "program": "dft", "known_error": "In our tests on 74 crystals, 83 quadrupole couplings of various elements lay typically 10% from the measured ones, and within 25% four times in five, though small ones can be far off."}, "notes": ["The gradients are for atoms at rest. Vzz is the tensor's principal value of largest size. A coupling is the size of eQVzz/h, for the isotope's tabulated quadrupole moment Q (Stone, IAEA, INDC(NDS)-0833, 2021)."], "caution": "Some of these results are doubtful; see the notes after them.", "values": {"sites": {"Sr": {"Vzz_1e21_V_per_m2": -5.67, "asymmetry": 0.0, "isotope": "87Sr", "quadrupole_coupling_size_MHz": 41.8, "highest_NQR_line_MHz": 6.97}, "Ca": {"Vzz_1e21_V_per_m2": -1.36, "asymmetry": 0.0, "Vzz_axis": "along c", "isotope": "43Ca", "quadrupole_coupling_size_MHz": 1.34, "highest_NQR_line_MHz": 0.288}, "Ni": {"Vzz_1e21_V_per_m2": null}, "P": {"Vzz_1e21_V_per_m2": null}}}, "structure": {"cell": {"a": 3.86, "c": 8.719}, "sites": [["Sr", "1a", 0, 0, 0], ["Ca", "1b", 0, 0, 0.5], ["Ni", "2d", "1/3", "2/3", 0.2604], ["P", "2d", "1/3", "2/3", 0.7391]], "relaxed_in": "r²SCAN", "starting_structure": "a calculated one from the Alexandria database"}, "ground_state": {"method": "r²SCAN", "program": "dft", "energy_above_hull_meV_per_atom": 30, "magnetic_order": "none"}, "notes_on_the_results": {"notes": ["In 10²¹ V/m², Vzz comes out as +0.74 (asymmetry 0.00) at Ni and −0.12 (asymmetry 0.00) at P. That isn't given as a value, since it changes much with the k-points.", "At Sr, a coarser mesh of k-points may change the gradient by up to a quarter, or by 0.04 × 10²¹ V/m² where it is small."]}, "run_times": {"this_property": ["r²SCAN single point with electric field gradients (6 atoms, 4,320 k-points): 13 s on 16 vCPUs (AMD EPYC).", "r²SCAN single point with electric field gradients (6 atoms, 1,944 k-points): 23 s on 4 vCPUs (AMD EPYC).", "Together these used 5.0 vCPU-minutes."]}}